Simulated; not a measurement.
{"series": "Loss of OH from In(OH)ₙMe₃₋ₙ as a radical, in the gas", "what_changes": "the number of OH ligands, n", "about": "These values are gathered from the members' own records, and the series may have further members that aren't given here. A pair of members is compared in the methods that have both. The methods disagree on it if two put it in opposite orders, each by more than any stated margin, and it's otherwise too close to tell if one is within that margin. Signs are counted likewise. A percentage is null where the mean size is within the margin. Agreement between methods doesn't show that they're right.", "quantities": [{"quantity": "the reaction's enthalpy at 298 K, in kJ/mol", "methods_and_checks": ["Single points, in Gaussian bases, on PBE0-D3(BJ) structures, with shared vibrational and spin–orbit terms. CCSD(T) is in a triple-zeta basis, with MP2's correction to quadruple zeta. A member may never have been made. The check that follows covers only the members that are marked as within it. On 36 measured main-group bond enthalpies (nearly all to H, halogens or alkyls, and none of them to Ga or In), ωB97M-V is off by a mean of 10 kJ/mol (3.1%), and passes the marks that were set beforehand."], "members": [{"member": "InMe2(OH)", "ωB97M-V": 391.2, "PBE0-D3(BJ)": 376.0, "r²SCAN-D4": 377.4, "ωB97M(2)": 396.4, "CCSD(T)": 392.8}, {"member": "InMe(OH)2", "ωB97M-V": 367.7, "PBE0-D3(BJ)": 351.4, "r²SCAN-D4": 350.0, "ωB97M(2)": 372.0, "CCSD(T)": 368.6}, {"member": "In(OH)3", "ωB97M-V": 345.8, "PBE0-D3(BJ)": 329.1, "r²SCAN-D4": 326.3, "ωB97M(2)": 350.6, "CCSD(T)": 349.4}], "agreement": {"margin": 4.0, "all methods": {"on_each_member's_sign": {"agree": 3, "disagree": 0}, "on_each_pair's_order": {"agree": 3, "disagree": 0}}, "PBE0-D3(BJ) against ωB97M-V": {"on_each_member's_sign": {"agree": 3, "disagree": 0}, "on_each_pair's_order": {"agree": 3, "disagree": 0}, "mean_difference": -16.1, "mean_absolute_difference_as_percent_of_the_mean_size": 4.4, "mean_absolute_difference_in_changes_between_members_as_percent_of_their_mean_size": 3.3}, "r²SCAN-D4 against ωB97M-V": {"on_each_member's_sign": {"agree": 3, "disagree": 0}, "on_each_pair's_order": {"agree": 3, "disagree": 0}, "mean_difference": -17.0, "mean_absolute_difference_as_percent_of_the_mean_size": 4.6, "mean_absolute_difference_in_changes_between_members_as_percent_of_their_mean_size": 12.6}, "ωB97M(2) against ωB97M-V": {"on_each_member's_sign": {"agree": 3, "disagree": 0}, "on_each_pair's_order": {"agree": 3, "disagree": 0}, "mean_difference": 4.77, "mean_absolute_difference_as_percent_of_the_mean_size": 1.3, "mean_absolute_difference_in_changes_between_members_as_percent_of_their_mean_size": 2.0}, "CCSD(T) against ωB97M-V": {"on_each_member's_sign": {"agree": 3, "disagree": 0}, "on_each_pair's_order": {"agree": 3, "disagree": 0}, "mean_difference": 2.03, "mean_absolute_difference_as_percent_of_the_mean_size": 0.6, "mean_absolute_difference_in_changes_between_members_as_percent_of_their_mean_size": 5.9}}}, {"quantity": "the length of the bond that breaks, in Å", "methods_and_checks": ["Relaxed in PBE0-D3(BJ), in the DFT code. On 33 measured gas-phase bond lengths, PBE0-D3(BJ) is off by a mean of 0.009 Å (0.5%), and passes the marks that were set beforehand."], "members": [{"member": "InMe2(OH)", "PBE0-D3(BJ)": 2.01}, {"member": "InMe(OH)2", "PBE0-D3(BJ)": 1.993}, {"member": "In(OH)3", "PBE0-D3(BJ)": 1.974}]}]}